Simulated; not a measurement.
{"formula": "Cs2PbMgBr6", "space_group": "Fm-3m", "property": "refractive index and optical absorption", "method": {"name": "r²SCAN with spin–orbit coupling, by independent particles, with the shift that would give HSE06's gap without the coupling, and without excitons, local fields or phonons", "program": "dft", "known_error": "In our tests it missed 15 measured gaps of compounds of Tl, Pb or Bi by 0.4 eV on average, mostly too low, and eight refractive indices were 4% too high."}, "notes": ["Each transition is smeared by 0.1 eV, which limits how well an onset is placed.", "In our tests on five halides of Tl or Pb, HSE06's gap with the coupling was 0.4 to 1.0 eV narrower than the measured one.", "The remaining notes are on the crystal's structure and ground state.", "Without spin–orbit coupling, the gap in r²SCAN+rVV10 of a halide of Tl or Pb is typically about 10% too narrow.", "With spin–orbit coupling a gap in r²SCAN+rVV10 is usually too narrow, so it needn't be nearer the real one than the gap without."], "structure": {"cell": {"a": 11.209}, "sites": [["Cs", "8c", 0.25, 0.25, 0.25], ["Pb", "4a", 0, 0, 0], ["Mg", "4b", 0.5, 0.5, 0.5], ["Br", "24e", 0.2634, 0, 0]], "relaxed_in": "r²SCAN+rVV10", "starting_structure": "a calculated one from the Alexandria database"}, "values": {"refractive_index_at_long_wavelengths": 1.93, "electronic_permittivity": 3.71, "refractive_index_at_589_nm": 2.01, "abbe_number": 15, "onset_of_direct_absorption_at_1_per_μm_eV": 3.73, "onset_above_band_gap_eV": 0.3, "onset_of_direct_absorption_at_10_per_μm_eV": 3.83, "direct_absorption_at_589_nm_per_μm": 0, "efficiency_of_an_ideal_solar_cell_0.5_μm_thick_by_direct_absorption_percent": 0.4}, "ground_state": {"method": "r²SCAN+rVV10", "program": "dft", "energy_above_hull_meV_per_atom": 27, "magnetic_order": "none"}, "notes_on_the_results": {"notes": ["Every transition is moved up by 0.35 eV, which without the coupling would make the least direct gap 4.22 eV, as in HSE06. The coupling narrows r²SCAN's least direct gap by 0.49 eV, to 3.38 eV, which the shift makes 3.73 eV. It narrows r²SCAN's band gap by 0.40 eV, and the same change turns the 3.83 eV in HSE06 into 3.43 eV.", "Up to 11 eV, the mean ε₂, smoothed by 0.1 eV, has peaks of 4.5 at 4.0 eV, 3.3 at 5.4 eV, 3.7 at 5.8 eV and 4.7 at 8.1 eV.", "Without the coupling, by the same functional and shift, absorption would reach 1 per μm at 4.22 eV, which is 0.39 eV above its band gap of 3.83 eV; the index at 589 nm would be 1.96; the Abbe number would be 19.8; a film's efficiency would be 0.0%."]}, "run_times": {"this_property": ["r²SCAN single point, 2 runs (10 atoms): 4 s (3×3×3 k-mesh) and 7 s (5×5×5 k-mesh) on 4 vCPUs (Intel Xeon).", "r²SCAN single point with band energies, 2 runs (10 atoms, 3×3×3 k-mesh): 7 s (bands at 13 k-points) and 9 s (bands at 22 k-points) on 4 vCPUs (Intel Xeon).", "HSE06 single point with band energies (10 atoms, 16 k-points, bands at 2 k-points): 8 s on 16 vCPUs (Intel Xeon).", "r²SCAN+SOC single point with band energies (10 atoms, 3×3×3 k-mesh, with a search for the band edges over many further k-points): 6 s on 16 vCPUs (AMD EPYC).", "r²SCAN+SOC single point with independent-particle optics (10 atoms, 4×4×4 k-mesh, 24×24×24 k-mesh for the optics, 206 bands): 4.4 min on 16 vCPUs (AMD EPYC).", "r²SCAN single point with independent-particle optics (10 atoms, 4×4×4 k-mesh, 24×24×24 k-mesh for the optics, 103 bands): 60 s on 16 vCPUs (Intel Xeon).", "r²SCAN single point with independent-particle optics (10 atoms, 4×4×4 k-mesh, 103 bands, k·p interpolation between the k-points): 36 s on 4 vCPUs (Intel Xeon).", "Together these used 94 vCPU-minutes."]}}